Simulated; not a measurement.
{"material": "amorphous Zn₇₄Al₁₈In₈ oxide", "family": "amorphous oxide semiconductors", "design": {"base": "Zn", "second": "In", "second_percent": 8, "third": "Al", "third_percent": 18, "fourth": null, "fourth_percent": 0}, "nominal_atomic_percent": {"Al": 8.45, "In": 3.76, "O": 53.05, "Zn": 34.74}, "method": "One cell of this glass, which learned potentials quenched from the melt and DFT then relaxed. One cell's values scatter about the glass's. Springs kept the hot anions from pairing. So fast a quench leaves more disorder than a real glass has, and the composition may really crystallise or unmix. VASP then calculated the cells in r²SCAN+rVV10 at one k-point, without spin. A cell counts as relaxed if no force is over 0.15 eV/Å. A learned potential proposes how the ions follow a strain or a field, and directions in which it slides are pinned. That can leave one cell's modulus a fifth too high. The moduli are Voigt's averages, an upper bound. Neighbours are counted within 1.32 times the cation's usual distance to its three nearest anions, and their means are over the cations. The mean bond length averages each kind of bond's median. The formation energy is from the elements' crystals and molecules, whose runs had their own cutoff and k-meshes, with no correction. The electrons' responses are plain r²SCAN's. The spectrum is of independent electrons on a finer mesh, with the empty bands raised by HSE06's shift. Tauc's line is fitted where α is 30,000 to 200,000 per cm, and no gap is given where it ends well below the cells' lowest transitions. The index is at 633 nm, from ε∞ in a finite field, with that spectrum's dispersion.", "check_against_measurements": {"summary": "Against measurements on dense films and bulk glasses of oxides and oxynitrides, this method's mean error, and its root-mean-square error in a change, were: density 1% low and 5% (45 cases); Young's modulus 18% low and 21% (29 cases); index 1% high and 3% (34 cases); dielectric constant κ 3% low and 37% (76 cases); Tauc gap 13% low and 23% (31 cases, and 1 with no value). Over amorphous materials of all sorts, they were 1% high and 2% for 50 bond lengths, and 1% high and 13% for 53 coordination numbers. No formation energy or thermal conductivity was compared.", "properties": {"density": {"bar": "met", "least_change_taken_as_resolved": "12%"}, "Young's modulus": {"bar": "missed, with an error in a change of 21% (23% among films), against a bar of 11% and 64% for predicting no change", "least_change_taken_as_resolved": "26%"}, "refractive index": {"bar": "missed, with an error in a change of 4.1% among films, against a bar of 3.5% and 19% for predicting no change", "least_change_taken_as_resolved": "7%"}, "dielectric constant κ": {"bar": "missed, with an error in a change of 37% (45% among films), against a bar of 15% and 90% for predicting no change", "least_change_taken_as_resolved": "57%"}, "mean bond length": {"bar": "missed, with an error in a change of 2.7% among films, against a bar of 2% and 22% for predicting no change", "least_change_taken_as_resolved": "4%"}, "mean coordination number": {"bar": "missed, with an error in a change of 13% (15% among films), against a bar of 10% and 69% for predicting no change", "least_change_taken_as_resolved": "17%"}}}, "atoms_in_the_cell": {"Al": 9, "In": 3, "O": 53, "Zn": 35}, "density_g_per_cm3": 5.192, "youngs_modulus_gpa": 98.237, "mean_coordination": 4.298, "mean_bond_length_angstrom": 1.962, "formation_energy_ev_per_atom": -1.943, "bulk_modulus_gpa": 99.951, "shear_modulus_gpa": 36.76, "failures": [], "structure_from_the_learned_potential": {"cubic_cell_side_angstrom": 10.679, "positions_angstrom": {"Al": [[1.797, 0.398, 1.531], [1.669, 7.23, 4.741], [10.306, 0.294, 7.11], [8.579, 8.043, 7.755], [4.979, 6.933, 0.048], [0.192, 3.892, 8.663], [1.697, 6.354, 7.786], [3.334, 3.618, 8.32], [8.295, 2.609, 7.276]], "In": [[9.739, 8.999, 1.926], [9.589, 5.934, 2.611], [4.062, 4.909, 5.662]], "O": [[3.372, 7.209, 0.996], [10.561, 7.168, 1.326], [8.141, 5.071, 3.927], [0.226, 5.335, 7.603], [6.878, 1.462, 7.477], [9.175, 2.001, 0.818], [3.229, 10.096, 1.229], [1.575, 7.565, 6.492], [1.647, 3.008, 8.311], [7.528, 1.983, 3.477], [5.579, 6.484, 6.179], [1.604, 6.93, 9.461], [6.323, 10.526, 2.283], [0.468, 10.13, 0.965], [6.013, 5.966, 9.386], [9.219, 9.577, 7.172], [5.311, 5.579, 1.322], [8.187, 5.07, 1.049], [10.435, 3.883, 2.734], [5.599, 10.629, 9.953], [2.391, 4.609, 1.972], [7.128, 9.982, 5.184], [0.352, 6.06, 4.391], [6.453, 7.841, 0.575], [4.345, 7.957, 9.384], [1.695, 1.842, 0.492], [10.66, 0.74, 8.737], [4.858, 3.681, 7.176], [6.622, 3.249, 9.754], [5.301, 4.504, 3.866], [4.241, 9.301, 6.676], [0.315, 4.555, 10.338], [4.715, 1.39, 4.768], [1.689, 8.618, 3.702], [7.666, 4.158, 6.734], [1.076, 10.665, 6.168], [3.564, 4.162, 10.051], [9.303, 1.555, 6.243], [2.542, 3.592, 4.949], [3.928, 1.744, 8.404], [3.032, 5.297, 7.538], [4.852, 2.36, 1.56], [6.955, 8.675, 8.188], [8.57, 7.132, 6.19], [9.634, 10.027, 3.845], [8.468, 10.003, 0.506], [3.25, 6.487, 4.426], [4.925, 8.612, 3.526], [8.99, 7.158, 9.197], [1.736, 0.939, 3.203], [2.426, 9.958, 8.908], [9.262, 3.175, 8.656], [8.265, 7.764, 2.998]], "Zn": [[5.439, 7.313, 7.937], [3.222, 8.555, 2.485], [8.447, 0.708, 4.671], [0.2, 3.079, 0.995], [6.357, 4.502, 8.164], [10.016, 5.866, 6.043], [3.89, 5.628, 2.709], [5.585, 2.624, 3.41], [8.494, 8.584, 4.794], [2.562, 8.545, 10.247], [2.258, 5.563, 0.18], [6.732, 5.198, 2.563], [10.496, 6.546, 10.175], [4.893, 0.388, 1.073], [5.343, 3.97, 0.263], [0.847, 10.271, 4.31], [4.965, 1.791, 6.656], [5.53, 10.413, 4.141], [6.549, 8.535, 2.372], [7.024, 9.318, 10.107], [1.386, 4.344, 3.678], [8.428, 3.485, 10.465], [2.844, 1.84, 4.395], [5.761, 1.667, 9.183], [8.832, 3.268, 3.441], [9.907, 0.408, 10.387], [4.615, 7.971, 5.309], [1.905, 1.174, 9.042], [7.658, 6.418, 10.412], [2.281, 9.414, 6.993], [3.092, 3.038, 1.024], [4.371, 9.85, 8.63], [7.836, 0.888, 1.705], [7.206, 10.281, 7.088], [7.198, 5.613, 5.553]]}}, "structure_relaxed_by_dft": {"cubic_cell_side_angstrom": 10.599, "positions_angstrom": {"Al": [[1.796, 0.379, 1.512], [1.547, 7.119, 4.725], [10.302, 0.343, 6.949], [8.571, 8.014, 7.644], [4.938, 6.892, 0.042], [0.235, 3.869, 8.609], [1.655, 6.341, 7.721], [3.359, 3.62, 8.282], [8.312, 2.622, 7.179]], "In": [[9.676, 8.887, 1.872], [9.574, 5.849, 2.633], [3.971, 4.861, 5.637]], "O": [[3.336, 7.105, 0.996], [10.554, 7.07, 1.338], [8.081, 5.013, 3.908], [0.212, 5.302, 7.557], [6.883, 1.512, 7.367], [9.129, 1.959, 0.806], [3.212, 9.982, 1.186], [1.56, 7.571, 6.445], [1.681, 2.995, 8.229], [7.396, 1.977, 3.46], [5.472, 6.448, 6.145], [1.581, 6.919, 9.388], [6.271, 10.429, 2.288], [0.506, 9.999, 0.904], [5.981, 5.97, 9.293], [9.262, 9.501, 6.965], [5.294, 5.543, 1.321], [8.179, 5.05, 1.038], [10.36, 3.78, 2.765], [5.599, 10.596, 9.88], [2.357, 4.541, 2.017], [7.037, 9.87, 5.129], [0.262, 5.919, 4.46], [6.399, 7.797, 0.577], [4.313, 7.961, 9.332], [1.707, 1.806, 0.462], [10.583, 0.734, 8.598], [4.897, 3.7, 7.132], [6.644, 3.292, 9.651], [5.269, 4.503, 3.892], [4.249, 9.274, 6.618], [0.356, 4.508, 10.286], [4.57, 1.343, 4.766], [1.556, 8.473, 3.631], [7.82, 4.241, 6.634], [1.229, 0.189, 5.996], [3.559, 4.146, 10.007], [9.295, 1.596, 6.097], [2.487, 3.469, 5.048], [3.959, 1.75, 8.344], [3.009, 5.288, 7.513], [4.856, 2.349, 1.539], [6.96, 8.667, 8.102], [8.446, 7.062, 6.133], [9.506, 9.955, 3.756], [8.426, 9.922, 0.49], [3.147, 6.415, 4.405], [4.835, 8.515, 3.486], [8.934, 7.153, 9.117], [1.743, 0.923, 3.172], [2.39, 9.919, 8.804], [9.24, 3.139, 8.589], [8.21, 7.655, 2.953]], "Zn": [[5.394, 7.343, 7.866], [3.136, 8.452, 2.461], [8.315, 0.683, 4.608], [0.226, 3.026, 1.03], [6.4, 4.542, 8.069], [9.661, 5.529, 6.06], [3.853, 5.608, 2.689], [5.428, 2.601, 3.44], [8.427, 8.483, 4.751], [2.51, 8.523, 10.178], [2.218, 5.518, 0.204], [6.714, 5.179, 2.53], [10.411, 6.499, 10.098], [4.862, 0.381, 1.071], [5.342, 3.938, 0.262], [0.776, 10.157, 4.182], [4.955, 1.809, 6.588], [5.415, 10.322, 4.125], [6.487, 8.455, 2.381], [6.986, 9.25, 10.017], [1.382, 4.202, 3.73], [8.427, 3.478, 10.402], [2.552, 1.595, 4.788], [5.799, 1.702, 9.118], [8.752, 3.203, 3.484], [9.856, 0.39, 10.26], [4.497, 7.901, 5.264], [1.909, 1.195, 8.979], [7.615, 6.399, 10.342], [2.284, 9.375, 6.913], [3.08, 3.005, 1.066], [4.338, 9.863, 8.58], [7.774, 0.878, 1.699], [7.141, 10.238, 7.003], [7.014, 5.597, 5.414]]}}, "run_times": ["melt and quench on the learned potential PET-MAD-S 1.6 (with VASP's single points, to correct its pressure), 6 runs (98 to 100 atoms): 1,926 to 5,308 s each on 16 vCPUs (AMD EPYC, Intel Xeon).", "r²SCAN+rVV10 relaxation in VASP, 6 runs (98 to 100 atoms): 861 to 3,017 s each on 16 vCPUs (AMD EPYC).", "r²SCAN response to a field in VASP, 4 runs (98 to 100 atoms): 2,845 to 4,601 s each on 16 vCPUs (AMD EPYC).", "r²SCAN response to a field in VASP (again, by damped steps, as the Born charges had missed their sum rule), 2 runs (98 atoms): 4,104 to 4,335 s each on 16 vCPUs (AMD EPYC).", "r²SCAN+rVV10 force constants in VASP, 4 runs (98 to 100 atoms): 1,632 to 2,601 s each on 16 vCPUs (AMD EPYC, Intel Xeon).", "r²SCAN+rVV10 elastic constants in VASP, 6 runs (98 to 100 atoms): 2,832 to 9,424 s each on 16 vCPUs (AMD EPYC, Intel Xeon).", "HSE06 levels in VASP, 4 runs (98 to 100 atoms): 317 to 398 s each on 16 vCPUs (AMD EPYC).", "r²SCAN optical spectrum in VASP, 4 runs (98 to 100 atoms): 1,274 to 2,624 s each on 16 vCPUs (AMD EPYC, Intel Xeon)."]}